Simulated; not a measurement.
{"formula": "Sc3Pt4", "space_group": "R-3", "property": "Bader charges", "method": {"name": "r²SCAN, with Bader's analysis of the density", "program": "our DFT code", "known_error": "In our tests on over 100 crystals, our DFT code's and VASP's mean charges of an element differed by 0.01 e in the median, and by about 0.3 e at most, in perchlorates, where our DFT code's match a calculation with all the electrons."}, "notes": ["Sites are numbered by element in the order of the structure's list, and are given only where an element's atoms differ by 0.05 e or more.", "A Bader charge is not an oxidation state: in a salt it's usually smaller, and in an alloy it also counts how the atoms share the space.", "Our own script averages the atoms' charges, and gives any maximum of the density on a bond between two like atoms of a non-metal or metalloid to those atoms.", "Electrons between the atoms, as in an electride, count as an atom's unless the density has a maximum there.", "The values leave out spin–orbit coupling."], "structure": {"cell": {"a": 12.363, "c": 5.536}, "sites": [["Sc", "18f", 0.0416, 0.2147, 0.2309], ["Pt", "3a", 0, 0, 0], ["Pt", "3b", 0, 0, 0.5], ["Pt", "18f", 0.0486, 0.2626, 0.7156]], "relaxed_in": "r²SCAN", "starting_structure": "a calculated one from the Alexandria database"}, "values": {"mean_charges_e": {"Sc": 1.7, "Pt": -1.27}, "charges_of_unlike_sites_e": {"Pt1": -1.23, "Pt2": -0.98, "Pt3": -1.33}, "mean_basin_volumes_Å3": {"Sc": 9.9, "Pt": 23.1}}, "ground_state": {"method": "r²SCAN", "program": "our DFT code", "energy_above_hull_meV_per_atom": 4, "magnetic_order": "none"}, "run_times": {"this_property": ["Our DFT code, r²SCAN single point with Bader charges (14 atoms, 432 k-points): 15 s on 16 vCPUs (AMD EPYC)."]}}